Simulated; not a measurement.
{"formula": "Ni15Cu4Ga", "space_group": "P4/mmm", "property": "plasma frequency and Fermi velocity", "method": {"name": "r²SCAN", "program": "The DFT code and BoltzTraP2 26.3.1", "known_error": "In our tests on 28 metals, its plasma frequencies missed the measured ones by 13% in the median and were mostly too high, most of all in the magnets Fe and FeSn, at 1.7 and 2.6 times the measured."}, "notes": ["BoltzTraP2 interpolated the bands from 4300 irreducible k-points. The sums over the Fermi surface are at 300 K, without spin–orbit coupling. The plasma frequency is Drude's, unscreened. All electrons are taken to have one mean free path λ, which isn't calculated. Correlations that make electrons heavier are left out.", "These are the figures of the magnetic order that is given, and can change much with that order.", "The remaining notes are on the crystal's structure and ground state.", "r²SCAN can give a metal moments that are too large, or that the real one lacks, and can choose the wrong order."], "structure": {"cell": {"a": 3.509, "c": 17.503}, "sites": [["Ni", "1a", 0, 0, 0], ["Ni", "2e", 0, 0.5, 0.5], ["Ni", "2g", 0, 0, 0.2013], ["Ni", "2g", 0, 0, 0.4006], ["Ni", "4i", 0, 0.5, 0.1018], ["Ni", "4i", 0, 0.5, 0.3009], ["Cu", "2h", 0.5, 0.5, 0.2015], ["Cu", "2h", 0.5, 0.5, 0.4003], ["Ga", "1c", 0.5, 0.5, 0]], "relaxed_in": "r²SCAN", "starting_structure": "a calculated one from the Materials Project"}, "values": {"plasma_frequency_eV": 4.6, "rms_fermi_velocity_1e5_m_per_s": 3.41, "resistivity_times_mean_free_path_1e-16_ohm_m2": 9.86, "lowest_plasma_frequency_eV": 4.2, "highest_plasma_frequency_eV": 4.79, "resistivity_times_mean_free_path_along_best_axis_1e-16_ohm_m2": 8.95, "resistivity_times_mean_free_path_along_worst_axis_1e-16_ohm_m2": 12.4, "spin_polarisation_of_current_percent": 39}, "ground_state": {"method": "r²SCAN", "program": "dft", "energy_above_hull_meV_per_atom": 47, "magnetic_order": "ferromagnetic"}, "notes_on_the_results": {"notes": ["The plasma frequency is 4.79 eV in the ab plane and 4.20 along c, with a root mean square of 4.60.", "The resistivity times λ is 8.95 × 10⁻¹⁶ Ω m² in the ab plane and 12.4 along c, with a harmonic mean of 9.86.", "The mean plasma frequency is 3.83 eV for the majority spin and 2.54 eV for the minority spin, which add in squares. In these sums the two spins have 0.15 and 0.60 states per eV and atom, with root-mean-square velocities of 6.37 and 2.10 × 10⁵ m/s. With one relaxation time, the current's spin polarisation is 39%, in favour of the majority spin."]}, "run_times": {"this_property": ["r²SCAN single point with band energies, 46 runs (20 atoms, 968 k-points, spin-polarised): from 68 s (bands at 56 k-points) to 3.6 min (bands at 205 k-points) on 16 vCPUs, summing to 1.8 h.", "BoltzTraP2, band interpolation and Boltzmann transport, 5 runs (20 atoms): from 14 s (40 bands, 56 irreducible k-points) to 46 s (43 bands, 1,600 irreducible k-points) on 4 vCPUs, summing to 2.1 min.", "BoltzTraP2, band interpolation and Boltzmann transport (20 atoms, 43 bands, 4,300 irreducible k-points): 1.9 min on 32 vCPUs (AMD EPYC).", "Together these used 29 vCPU-hours."]}}